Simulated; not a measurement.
{"material": "amorphous SiO₂/largely crystalline HfO₂ with an oxide layer of 50% Be and 50% Sn", "family": "dipole layers between amorphous silica and largely crystalline hafnia", "design": {"dopant": "Sn", "codopant": "Be", "share": 50}, "added_cations_1e14_per_cm2": {"Be": 3.63, "Sn": 3.63}, "method": "Learned potentials made this structure. NEP89 quenched the two films, and PET-MAD relaxed them, and then, with every mass set to 25 u, melted the middle of the stack at 5000 K, held it at 3200 K for 4.5 ps, cooled it to 1400 K in 9 ps and then to 100 K, and relaxed it. r²SCAN at 500 eV (PAW, Γ point, dipole correction) then relaxed it for up to 12 steps, towards 0.12 eV/Å. Atoms tagged 0 stayed where the potentials put them, and those tagged 2 moved as one body. The undoped stacks' and crystalline oxides' values were calculated beforehand in the DFT code, with the same PAW files. A threshold shift is the vacuum step of a blank, which is the same stack with a layer of HfO₂, less this stack's.", "check_against_measurements": "This method missed its check: for six elements, differences between mean shifts were 0.32 V off, where 0.25 was allowed and predicting no change gives 0.44. That supports a large change's direction, and not its size. The other quantities are unchecked. No measured shift was compared for Be. No measured shift was compared for Sn.", "limits": "There is no silicon channel, gate metal or fixed charge, and the layer was put at the interface by hand. The potentials have no explicit long-range electrostatics. PET-MAD's energies favour large dipoles more than r²SCAN's do, so it probably exaggerates differences between layers. The slab's free faces can set its gap. The melt's height is fixed by an assumed volume for each oxide, which the added thickness mostly repeats.", "note": "This is one small glass. Its step scatters from glass to glass by 0.6 to 1.2 V, depending on the layer, so only the mean of many is a prediction. A state's shares are as the DFT code divides it among the atoms, and another division would give other shares.", "zero_of_the_shifts": "The blank only adds HfO₂ to HfO₂, which should shift nothing, yet its vacuum step lies 0.26 ± 0.05 V from that of the stack with no layer, for an unknown cause. So the zero of these shifts is unsure by about that much, and those from the blank were mostly more negative than the measured ones.", "threshold_shift_of_all_cells_V": {"mean": -0.002, "standard_error": 0.074, "cells": 120, "mean_from_the_stack_with_no_layer": 0.257}, "r2SCAN": {"vacuum_step_hafnia_less_silica_eV": -1.625, "slab_gap_eV": 3.379, "highest_filled_state_shares": {"O": 0.95, "Si": 0.0, "Hf": 0.03, "Sn": 0.0, "Be": 0.01}, "lowest_empty_state_shares": {"O": 0.57, "Si": 0.02, "Hf": 0.07, "Sn": 0.33, "Be": 0.01}, "threshold_shift_V": 0.287, "largest_force_left_eV_per_angstrom": 0.092, "dopants": {"Be": {"effective_coordination_number": 3.57, "oxygen_bond_angstrom": 1.612, "share_of_its_oxygens_on_Si": 0.14, "share_of_its_oxygens_on_Hf": 0.86}, "Sn": {"effective_coordination_number": 4.94, "oxygen_bond_angstrom": 2.039, "share_of_its_oxygens_on_Si": 0.28, "share_of_its_oxygens_on_Hf": 0.67}}, "Si_O_Si_bridges": 44, "oxygens_on_one_Si": 8, "O_O_bonds": 0}, "structure_from_the_learned_potentials": {"cell_angstrom": [10.5, 10.5, 29.0], "elements": "O Si O O O O Si O O O Si O O O Si O O Si O Si O Si O O O Si O Si Si O Si Si O O O O Si O O O O O Si O O O O O Si Si Si Si O O O O O O O O Si O O Si Si Si O O Si O Si O Hf O O O Hf Hf Hf O O O Hf Hf O O O Hf Hf O O Hf O O O O Hf O O Hf Hf Hf O O O O O O Hf O Hf O O O O O Hf O Hf Hf O Hf O Hf O O O O O O Hf O Hf O O O O O Hf Hf O O O O O O Sn O O O O Be Be Be O Sn Sn O O O Be O O Sn", "tags": "10101111011001011011101010001011110111000010000100101010010000010110110022222221112212211212111112211222112221112121212121212121221122121211121111111111111111111111", "positions_angstrom": [[6.538, 2.725, 13.843], [9.276, 6.598, 9.073], [2.985, 8.054, 11.234], [2.996, 5.014, 5.356], [7.35, 4.333, 11.966], [8.91, 10.397, 10.412], [10.201, 7.274, 12.811], [10.387, 0.584, 12.4], [1.563, 6.036, 7.087], [8.548, 6.124, 10.413], [10.354, 2.187, 12.067], [9.256, 2.443, 7.64], [2.486, 1.594, 9.08], [6.662, 0.308, 15.344], [8.118, 1.306, 7.529], [9.213, 2.398, 10.885], [3.454, 5.521, 12.118], [5.619, 5.34, 8.627], [3.317, 0.07, 11.791], [2.773, 9.585, 10.618], [9.139, 6.042, 12.878], [3.418, 9.474, 7.61], [4.9, 3.341, 11.842], [8.483, 7.932, 8.554], [4.532, 1.092, 13.943], [4.455, 5.193, 6.059], [5.246, 6.572, 5.696], [1.819, 4.564, 6.423], [5.808, 1.53, 14.802], [4.248, 5.209, 7.716], [3.921, 10.21, 13.276], [1.796, 2.891, 9.842], [1.064, 6.584, 12.263], [1.248, 2.558, 11.319], [0.328, 7.123, 9.019], [3.099, 7.052, 13.904], [8.08, 1.3, 10.407], [2.993, 3.968, 10.056], [0.644, 3.569, 8.927], [4.739, 2.2, 7.773], [10.146, 8.079, 6.645], [4.772, 8.794, 7.034], [10.233, 9.918, 11.258], [6.522, 4.073, 8.108], [7.016, 1.912, 6.495], [3.622, 9.763, 9.212], [6.17, 6.789, 8.155], [6.885, 1.651, 11.471], [5.922, 2.996, 7.017], [5.887, 7.631, 6.781], [6.446, 3.027, 12.202], [8.675, 8.676, 7.129], [3.161, 4.528, 14.929], [8.685, 10.321, 7.178], [1.15, 9.819, 10.438], [0.257, 4.085, 6.32], [2.465, 3.141, 6.944], [9.817, 8.456, 11.77], [2.119, 8.528, 7.463], [7.323, 1.287, 8.944], [10.026, 3.853, 7.774], [3.101, 0.407, 6.877], [5.366, 3.873, 5.757], [2.616, 6.941, 12.338], [0.922, 7.451, 7.526], [7.878, 5.881, 11.86], [3.076, 6.668, 17.052], [9.201, 5.213, 8.174], [4.133, 4.507, 11.035], [5.25, 5.309, 10.18], [3.167, 1.871, 7.625], [7.318, 8.254, 6.291], [9.789, 2.449, 22.115], [8.434, 9.452, 23.575], [3.183, 5.948, 23.585], [8.434, 5.948, 23.576], [9.802, 5.947, 22.108], [7.132, 4.196, 23.214], [9.802, 9.45, 22.106], [9.555, 5.845, 20.024], [7.136, 2.055, 19.305], [9.65, 9.277, 19.909], [1.887, 7.698, 23.215], [7.139, 7.699, 23.206], [6.332, 4.097, 18.326], [8.375, 0.712, 21.625], [5.984, 2.45, 23.643], [2.212, 4.929, 16.539], [6.358, 9.219, 16.578], [3.126, 4.191, 21.634], [9.988, 0.668, 18.143], [1.879, 0.7, 23.222], [1.863, 2.238, 19.194], [4.824, 8.387, 15.566], [5.292, 8.065, 18.324], [5.373, 5.588, 13.964], [2.704, 8.372, 15.77], [0.731, 2.449, 23.644], [5.654, 4.196, 21.83], [5.438, 2.277, 18.285], [2.815, 3.956, 19.568], [4.549, 5.949, 22.112], [0.406, 4.196, 21.832], [5.994, 5.954, 23.635], [4.358, 2.499, 19.947], [5.124, 9.161, 12.988], [3.138, 7.701, 21.63], [5.653, 0.703, 21.83], [4.537, 2.45, 22.121], [9.1, 3.792, 17.801], [0.627, 9.349, 18.359], [3.912, 5.995, 19.83], [5.995, 9.447, 23.636], [9.581, 6.817, 17.892], [5.664, 7.7, 21.818], [8.209, 4.723, 15.223], [7.132, 0.701, 23.214], [9.531, 2.497, 20.028], [4.549, 9.45, 22.114], [3.132, 8.006, 19.25], [3.175, 2.452, 23.603], [8.311, 7.673, 19.351], [8.376, 4.19, 21.626], [8.084, 4.182, 19.438], [0.742, 5.952, 23.639], [4.295, 9.682, 20.02], [3.183, 9.452, 23.586], [7.008, 6.133, 19.434], [0.405, 0.703, 21.831], [3.124, 0.712, 21.636], [5.317, 5.919, 18.258], [2.716, 9.243, 17.583], [1.881, 4.196, 23.221], [8.426, 2.45, 23.594], [0.554, 8.642, 16.458], [0.416, 7.699, 21.822], [6.016, 5.995, 16.459], [8.389, 7.701, 21.621], [8.422, 0.54, 19.558], [9.401, 7.533, 16.0], [3.812, 4.093, 17.821], [0.741, 9.446, 23.638], [0.846, 3.063, 16.34], [1.22, 7.424, 19.073], [8.158, 8.724, 17.439], [2.767, 9.72, 14.304], [5.931, 7.605, 13.89], [0.392, 5.684, 15.718], [10.113, 3.048, 13.406], [1.202, 4.787, 18.58], [1.873, 9.745, 19.852], [3.778, 5.522, 13.972], [5.604, 9.546, 19.117], [0.224, 6.149, 18.87], [10.31, 7.906, 14.249], [0.17, 2.642, 18.256], [6.284, 4.436, 15.342], [5.632, 0.224, 17.894], [7.475, 8.02, 15.117], [7.095, 9.489, 19.704], [2.998, 0.168, 20.187], [5.586, 2.619, 16.071], [6.791, 7.002, 12.193], [10.0, 3.985, 15.146]]}, "structure_after_r2SCAN": {"cell_angstrom": [10.5, 10.5, 29.0], "elements": "O Si O O O O Si O O O Si O O O Si O O Si O Si O Si O O O Si O Si Si O Si Si O O O O Si O O O O O Si O O O O O Si Si Si Si O O O O O O O O Si O O Si Si Si O O Si O Si O Hf O O O Hf Hf Hf O O O Hf Hf O O O Hf Hf O O Hf O O O O Hf O O Hf Hf Hf O O O O O O Hf O Hf O O O O O Hf O Hf Hf O Hf O Hf O O O O O O Hf O Hf O O O O O Hf Hf O O O O O O Sn O O O O Be Be Be O Sn Sn O O O Be O O Sn", "tags": "10101111011001011011101010001011110111000010000100101010010000010110110022222221112212211212111112211222112221112121212121212121221122121211121111111111111111111111", "positions_angstrom": [[6.525, 2.713, 13.772], [9.276, 6.598, 9.073], [2.989, 8.044, 11.248], [2.996, 5.014, 5.356], [7.347, 4.338, 11.909], [8.931, 10.376, 10.385], [10.255, 7.215, 12.734], [10.404, 0.54, 12.395], [1.563, 6.036, 7.087], [8.657, 6.065, 10.425], [10.356, 2.157, 12.112], [9.256, 2.443, 7.64], [2.486, 1.594, 9.08], [6.782, 0.232, 15.189], [8.118, 1.306, 7.529], [9.22, 2.364, 10.914], [3.482, 5.476, 12.101], [5.619, 5.34, 8.627], [3.333, 0.089, 11.738], [2.776, 9.571, 10.607], [9.133, 6.049, 12.909], [3.418, 9.474, 7.61], [4.911, 3.306, 11.787], [8.483, 7.932, 8.554], [4.578, 1.047, 13.916], [4.455, 5.193, 6.059], [5.246, 6.572, 5.696], [1.819, 4.564, 6.423], [5.892, 1.464, 14.724], [4.248, 5.209, 7.716], [3.981, 10.197, 13.19], [1.781, 2.88, 9.85], [1.068, 6.482, 12.121], [1.237, 2.554, 11.331], [0.328, 7.123, 9.019], [3.061, 6.946, 13.875], [8.099, 1.274, 10.401], [2.982, 3.962, 10.034], [0.644, 3.569, 8.927], [4.739, 2.2, 7.773], [10.146, 8.079, 6.645], [4.772, 8.794, 7.034], [10.246, 9.894, 11.241], [6.522, 4.073, 8.108], [7.016, 1.912, 6.495], [3.622, 9.763, 9.212], [6.17, 6.789, 8.155], [6.893, 1.621, 11.451], [5.922, 2.996, 7.017], [5.887, 7.631, 6.781], [6.464, 3.015, 12.141], [8.675, 8.676, 7.129], [3.772, 4.443, 14.918], [8.685, 10.321, 7.178], [1.159, 9.795, 10.417], [0.257, 4.085, 6.32], [2.465, 3.141, 6.944], [9.837, 8.424, 11.743], [2.119, 8.528, 7.463], [7.323, 1.287, 8.944], [10.026, 3.853, 7.774], [3.101, 0.407, 6.877], [5.366, 3.873, 5.757], [2.604, 6.88, 12.292], [0.922, 7.451, 7.526], [7.918, 5.871, 11.835], [3.103, 6.587, 16.832], [9.201, 5.213, 8.174], [4.14, 4.471, 10.996], [5.246, 5.314, 10.173], [3.167, 1.871, 7.625], [7.318, 8.254, 6.291], [10.06, 2.355, 21.937], [8.705, 9.359, 23.398], [3.455, 5.855, 23.408], [8.705, 5.854, 23.399], [10.073, 5.854, 21.931], [7.404, 4.102, 23.037], [10.073, 9.356, 21.929], [9.845, 5.713, 19.84], [7.418, 1.999, 19.201], [9.888, 9.189, 19.748], [2.158, 7.605, 23.038], [7.41, 7.606, 23.029], [6.647, 4.006, 18.153], [8.647, 0.619, 21.447], [6.255, 2.357, 23.466], [2.413, 4.811, 16.349], [6.53, 9.118, 16.438], [3.397, 4.097, 21.456], [10.222, 0.562, 17.988], [2.15, 0.607, 23.045], [2.167, 2.119, 19.02], [4.969, 8.368, 15.424], [5.513, 7.968, 18.186], [5.527, 5.73, 13.751], [2.807, 8.303, 15.639], [1.003, 2.355, 23.467], [5.926, 4.103, 21.653], [5.72, 2.193, 18.15], [3.074, 3.873, 19.399], [4.821, 5.855, 21.935], [0.677, 4.103, 21.654], [6.265, 5.86, 23.457], [4.623, 2.441, 19.786], [5.195, 9.182, 12.841], [3.409, 7.607, 21.453], [5.925, 0.609, 21.653], [4.808, 2.356, 21.944], [9.375, 3.602, 17.514], [0.887, 9.279, 18.242], [4.144, 5.908, 19.665], [6.266, 9.354, 23.459], [9.783, 6.674, 17.717], [5.936, 7.607, 21.641], [8.116, 4.56, 15.182], [7.404, 0.608, 23.036], [9.827, 2.45, 19.823], [4.82, 9.357, 21.937], [3.359, 7.91, 19.11], [3.446, 2.358, 23.426], [8.567, 7.573, 19.203], [8.648, 4.096, 21.449], [8.399, 4.076, 19.247], [1.014, 5.859, 23.462], [4.546, 9.596, 19.851], [3.454, 9.358, 23.409], [7.294, 6.019, 19.331], [0.677, 0.61, 21.654], [3.396, 0.619, 21.458], [5.612, 5.8, 18.18], [2.924, 9.185, 17.465], [2.152, 4.102, 23.044], [8.697, 2.357, 23.416], [0.735, 8.557, 16.36], [0.687, 7.606, 21.644], [6.07, 5.984, 16.338], [8.66, 7.607, 21.444], [8.618, 0.414, 19.377], [9.585, 7.461, 15.862], [4.074, 4.06, 17.678], [1.013, 9.352, 23.46], [1.081, 2.957, 16.177], [1.442, 7.332, 18.907], [8.359, 8.623, 17.307], [2.836, 9.655, 14.189], [6.097, 7.682, 13.722], [0.526, 5.514, 15.555], [10.112, 2.969, 13.479], [1.463, 4.682, 18.37], [2.116, 9.61, 19.767], [3.96, 5.551, 13.836], [5.859, 9.437, 18.979], [0.474, 6.056, 18.674], [10.542, 7.848, 14.151], [0.477, 2.484, 18.077], [6.113, 4.419, 15.184], [5.946, 0.135, 17.804], [7.657, 7.993, 14.97], [7.335, 9.359, 19.591], [3.247, 0.052, 20.032], [5.691, 2.495, 16.018], [6.909, 7.095, 12.017], [9.928, 3.852, 15.297]]}, "run_times": ["melt and quench of 2 cells with the learned potential PET-MAD, 64 runs (164 atoms): 2,167 to 7,486 s each on 4 vCPUs (AMD EPYC, Intel Xeon).", "r²SCAN relaxation, 128 runs (164 atoms): 135 to 988 s each on 16 vCPUs (AMD EPYC, Intel Xeon).", "HSE06 single point, 4 runs (164 atoms): 730 to 1,393 s each on 16 vCPUs (AMD EPYC, Intel Xeon)."]}